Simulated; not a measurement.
{"formula": "Bi2S6O21", "space_group": "P-1", "property": "point defect", "of": {"defect": "interstitial Cu"}, "method": {"name": "r²SCAN supercell at one k-point, searched from several starting structures in PBEsol, corrected for its size, and set against HSE06's band edges", "program": "VASP 6.6.1, with our DFT code for the band edges and the permittivity, and pydefect 0.10.1 for the correction", "known_error": "This sort of defect wasn't checked systematically, but donors' levels deeper than 0.1 eV were 0.4 eV from measured ones on average, and anion vacancies' 0.6 eV; formation energies were 0.5 eV off for Schottky and Frenkel pairs, nearly all in halides, and a like calculation of neutral oxygen vacancies was 0.8 eV off."}, "notes": ["Charges from +3 to −1 were calculated, in a supercell of 116 atoms whose images lie 11.8 Å apart. There, at one mean-value k-point, away from Γ, VASP relaxed 101 defect structures with PBEsol, and then, with r²SCAN, the best at each charge that the defect held. A relaxation stops, often at its first step in the second functional, once it is predicted to gain under 4 meV more in the first or 8 meV in the second, and that gain is counted. One that runs out of steps may have up to 50 meV left. The size correction (after Kumagai and Oba) uses a static permittivity of 9.9 to 17.2 by axis.", "The band edges are HSE06's, by our DFT code, 6.0 eV apart. Aligned by the mean electrostatic potential, HSE06's valence-band top lies 0.78 eV below r²SCAN's, and its conduction-band bottom 0.32 eV above r²SCAN's, whose gap is 4.86 eV with the supercell's settings. These values leave out spin–orbit coupling, which narrows the ground state's gap by 1.14 eV. Unless it is said below, a deep level stays put while those edges move, so its depth changes by that edge's shift.", "Each charge's spin was chosen at a k-point that splits degenerate levels, and in PBEsol unless another came close there, so a higher one may be the true one. Only its likeliest places were calculated, so a lower one may have been missed. Only the nearest neighbours are listed, so longer bonds may be left out.", "The remaining notes are on the crystal's structure and ground state.", "With spin–orbit coupling a gap in r²SCAN is usually too narrow, so it needn't be nearer the real one than the gap without."], "caution": "Some of these results are doubtful; see the notes after them.", "structure": {"cell": {"a": 6.623, "b": 10.239, "c": 11.66, "alpha": 90.78, "beta": 96.42, "gamma": 94.46}, "sites": [["Bi", "2i", 0.0821, 0.0927, 0.2639], ["Bi", "2i", 0.3326, 0.4138, 0.7196], ["S", "2i", 0.0812, 0.8112, 0.4512], ["S", "2i", 0.1413, 0.445, 0.2375], ["S", "2i", 0.172, 0.1672, 0.9297], ["S", "2i", 0.2023, 0.6686, 0.9063], ["S", "2i", 0.4268, 0.0694, 0.7733], ["S", "2i", 0.4586, 0.7022, 0.5398], ["O", "2i", 0.0028, 0.9106, 0.1304], ["O", "2i", 0.0054, 0.5087, 0.6904], ["O", "2i", 0.0236, 0.422, 0.1108], ["O", "2i", 0.0314, 0.8035, 0.569], ["O", "2i", 0.0747, 0.2476, 0.6344], ["O", "2i", 0.16, 0.9409, 0.42], ["O", "2i", 0.1761, 0.7761, 0.8259], ["O", "2i", 0.1834, 0.1666, 0.0529], ["O", "2i", 0.206, 0.2969, 0.8826], ["O", "2i", 0.2148, 0.3203, 0.2734], ["O", "2i", 0.2256, 0.703, 0.0254], ["O", "2i", 0.2433, 0.0081, 0.707], ["O", "2i", 0.2609, 0.7162, 0.442], ["O", "2i", 0.306, 0.5423, 0.2217], ["O", "2i", 0.3455, 0.5789, 0.8708], ["O", "2i", 0.3702, 0.0881, 0.9049], ["O", "2i", 0.3736, 0.6258, 0.6294], ["O", "2i", 0.4087, 0.0141, 0.2096], ["O", "2i", 0.4178, 0.3733, 0.5282], ["O", "2i", 0.4577, 0.1683, 0.426], ["O", "2i", 0.4846, 0.1992, 0.7338]], "relaxed_in": "r²SCAN", "starting_structure": "a calculated one from the Materials Project"}, "values": {"stable_charges": null, "transition_levels": null, "formation_energy_with_fermi_level_at_valence_band_top_eV": null, "formation_energy_with_fermi_level_in_mid_gap_eV": null}, "ground_state": {"method": "r²SCAN", "program": "our DFT code", "energy_above_hull_meV_per_atom": 0, "magnetic_order": "none"}, "notes_on_the_results": {"notes": ["The defect's levels aren't settled, since at a charge of +3 a run didn't finish or didn't settle.", "The study goes on without counting those runs of the defect, so none of the numbers below is settled. As the Fermi level rises through the gap, the defect's charge goes from +2 to +1, then −1. (+2/+1) lies 2.42 eV above the valence-band top and 3.53 eV below the conduction-band bottom. (+1/−1) lies 3.48 eV above the valence-band top and 2.47 eV below the conduction-band bottom. It takes more than one electron at once (negative U), and there the charge 0 lies 0.54 eV higher.", "At a charge of +1, it has 2 O at 1.92 Å. At a charge of +2, with one unpaired electron and 72% of the atoms' spin on one Cu, it has 4 O at 1.93 to 2.00 Å. At a charge of −1, it has 3 O at 1.93 to 2.35 Å, and 2 O atoms have moved 1.2 to 1.4 Å off their sites.", "Formation energy, not settled: 1.40 eV with the Fermi level in mid-gap (−3.99 eV at the valence-band top and −0.56 eV at the conduction-band bottom), under the conditions of growth that favour the defect most, with a chemical potential, counted from the element at 0 K, of −0.88 eV for Cu, in equilibrium with elemental S, solid Bi₂(SO₄)₃ from the Materials Project and solid CuSO₄ from the Materials Project. Where the energy is below zero, the defect would form until it had moved the Fermi level.", "At a charge of +2 the defect can capture an electron from the conduction-band bottom, which frees 3.53 eV. Its luminescence isn't settled, since its levels aren't, so these numbers are only for information. The atoms then move, by 5.0 amu^½ Å in mass-weighted distance, and give 1.21 eV to phonons, so the emission peaks at 2.31 eV. Of that relaxation, 0.43 eV is the correction for the cell's size, mostly for the ions' polarisation beyond it. The motion and its forces are only those within the cell. By the forces that set off that motion, the phonons' mean energy is 71 meV, and so the Huang–Rhys factor is 17. That makes the band 0.69 eV wide at half its height in the cold, and 0.74 eV at 300 K. The two states' parabolas cross 1.1 eV up, which is the classical barrier to capture without light. Any error in HSE06's gap passes into these energies.", "At a charge of +3 at least one starting structure didn't settle, or rearranged the whole cell, and is left out. Where Cu has a partly filled d or f shell, its levels are less sure, since r²SCAN misplaces such a shell.", "The remaining notes are on the crystal's structure and ground state.", "The ground state's band edges weren't searched for again with spin–orbit coupling, so its gap with that may be too wide.", "Without spin–orbit coupling, a wide gap in r²SCAN of an oxide of Bi is typically within about 10% of the measured edge of absorption."]}, "run_times": {"this_property": ["Our DFT code, r²SCAN single point, 2 runs (58 atoms): 15 s (16 k-points) and 37 s (60 k-points) on 16 vCPUs (AMD EPYC).", "Our DFT code, HSE06 single point with band energies (58 atoms, 8 k-points, bands at 4 k-points): 5.1 min on 32 vCPUs (AMD EPYC).", "Our DFT code, r²SCAN single point with band energies (58 atoms, 30 k-points, bands at 4 k-points): 27 s on 16 vCPUs (AMD EPYC).", "Our DFT code, r²SCAN DFPT Γ-point phonons, permittivity and Born charges with their ground state (58 atoms, 16 k-points, further k-points of its own for the field's response): 5.3 min on 16 vCPUs (AMD EPYC).", "pydefect, finite-size charge corrections, 96 runs: 2 to 5 s each on 4 vCPUs, summing to 5.2 min.", "Its runs, timed or not, include those on the perfect crystal, and any on an element, but not those behind its hull of competing phases."]}}